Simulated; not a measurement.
{"formula": "La2Mg4FeRh", "space_group": "Amm2", "property": "altermagnetism and spin splitting", "method": {"name": "r²SCAN", "program": "dft", "known_error": "Its classing of a given order agreed with a second analysis for all 137 antiferromagnets in our tests, so it is as sure as the calculated order and structure."}, "notes": ["These values belong to the calculated collinear order, which may well not be the real one, and another order would have others.", "The remaining notes are on the crystal's structure and ground state.", "r²SCAN puts the magnetic metals Cr, Fe and Co too low in energy beside many of their compounds, so one that has been made can seem unstable, most of all where that element is among its competing phases.", "r²SCAN can give a metal moments that are too large, or that the real one lacks, and can choose the wrong order."], "values": {"is_altermagnet": false, "largest_spin_moment_within_a_sphere_μB": 2.75}, "structure": {"cell": {"a": 8.333, "b": 4.391, "c": 10.234}, "sites": [["La", "2a", 0, 0, 0], ["La", "2b", 0.5, 0, 0.1078], ["Mg", "4c", 0.1988, 0, 0.7133], ["Mg", "4c", 0.3082, 0, 0.3968], ["Fe", "2a", 0, 0, 0.2739], ["Rh", "2b", 0.5, 0, 0.848]], "relaxed_in": "r²SCAN", "starting_structure": "a calculated one from the Open Quantum Materials Database"}, "ground_state": {"method": "r²SCAN", "program": "dft", "energy_above_hull_meV_per_atom": 122, "magnetic_order": "antiferromagnetic"}, "notes_on_the_results": {"notes": ["In the calculated order, spins are parallel out to 5.57 Å, and opposed in 1/3 of the Fe–Fe pairs at 8.34 Å and in none at 8.78 Å. The real crystal's pattern can be another.", "It isn't an altermagnet, since a translation takes one spin's atoms to the other's, which makes the two spins' bands the same at every k-point. None of the orders that were searched is one."]}}